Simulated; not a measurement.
{"property": "binding of a point defect to a dislocation", "host": "GaN", "host_structure": "wurtzite", "dislocation": "threading mixed (a+c) dislocation", "burgers_vector": "1/3⟨11-23⟩, 6.08 Å long", "line": "[0001]", "glide_plane": "{1-100}", "form": "a bonding from a further search, split or spread over 8 Å", "defect": "Cr in place of Ga", "series": ["Substitutes for Ga, and its vacancy, at the threading mixed (a+c) dislocation in GaN, by defect", "Cr in place of Ga at the dislocations of GaN, by dislocation"], "definition": "The defect's energy in the perfect crystal less that at its best place found at the core, each over the same cell without it, so that a positive value means attraction. The defect is defined by the atoms added and removed, and may take any shape. The main value has the Fermi level at the middle of each method's own gap, and on each side the charge that HSE06 makes stable there, among those found. The cores' own bands keep their filling.", "cell": "A periodic cell of 672 atoms, 10.4 Å long along the line, has two straight dislocations of opposite sign. Each lies 17 Å from the nearest other, and the cell was strained to cancel its mean stress, except along the line. One dislocation takes the defect.", "method": "Plane-wave PAW DFT in our DFT code, at 0 K, with no vibrations or spin–orbit coupling. Every run has a cutoff of 330 eV (the middle of its fade, and below the program's default for many elements) and Gaussian smearing of 0.01 eV. r²SCAN relaxed the structures, at its own lattice. The values in HSE06 and a dielectric-dependent r²SCAN hybrid (18.4% exact exchange, which is 1/ε∞ in r²SCAN) are single points on those. Each supercell's energy follows our DFT code's search for lower electronic states, magnetic ones included. The reference is a perfect supercell of 672 atoms with the same length along the line. Forces are under 0.02 eV/Å, at the k-point (¼, ¼, ¼). Charged cells have Kumagai and Oba's correction, with r²SCAN's static permittivity (a mean of 9.9), and the two cells are aligned by the potential at the atoms farthest from the cores. A charge counts only where our own test finds its carriers bound to the defect, and not spread through the cell or along a core. A carrier that only a hybrid's own relaxation would trap is missed.", "search": "At the core the learned potential PET-OMat made 64 relaxations, from unlike sites and from random leaps. At each charge of the main search another learned potential relaxed 44 starts. DFT relaxed 26 structures: the lowest of those and some sites picked for their strain or bonding, and at other charges its own lowest and some with a bond opened. The perfect crystal was searched likewise, with 3 in DFT.", "known_errors": "This kind of calculation missed its small check against measurements. In Si, r²SCAN binds neutral O 44% and neutral B 90% more strongly than measured, and neutral Au 53% more weakly, though measurements average over sites. A weaker check of sites, mostly against images of nitride alloys, passed with 9 of 10: in eight cases in GaN, AlN and diamond (four from one experiment) r²SCAN puts the solute on the observed side of the core, as its size alone would, and in GaN it picks the dislocation that gathers more Al, but not the one that gathers more Mg. Binding energies in other hosts, and the charge levels, are unchecked. In 15 repeats, a cell with 1.8 times the atoms changed r²SCAN's binding by 0.025 eV (3%) on average, and by up to 0.08 eV (20%) for a charged dopant in GaAs. In 5, a longer line changed it by 0.016 eV (1%) on average. In 29 random cases, two searches from different seeds, one twice as wide and neither with exchanges of atoms, gave main values within 0.05 eV in 25. For a vacancy and an interstitial in SiC they differed by 0.6 and 0.7 eV (19 and 66%). In 6 cases the energy at some charge differed by over 0.1 eV, so the other charges and the levels are less sure. On 67 bindings in 14 semiconductors, r²SCAN in VASP differed by 0.024 eV (2%) on average, and at most by 0.18 eV (43%), for Cu in InP. That leaves out five in which VASP ended in another spin state, and those in which it gave no value. In 58 tests of r²SCAN, PBEsol and RPBE on small cells, these settings gave forces within 0.5% of those at 600 eV with the default cores.", "charge": {"at_the_core": 0, "in_the_perfect_crystal": 1}, "binding_energy_eV": {"r²SCAN": 0.84, "HSE06": 1.03, "dielectric-dependent r²SCAN hybrid": 1.12}, "by_charge": {"+3": {"r²SCAN at the core": "4 N at 1.66–1.83 Å, 0.0 μB", "r²SCAN in the perfect crystal": "not calculated"}, "+2": {"r²SCAN at the core": "4 N at 1.70–1.89 Å, 1.0 μB", "r²SCAN in the perfect crystal": "not calculated"}, "+1": {"r²SCAN at the core": "4 N at 1.76–1.93 Å, 2.0 μB", "r²SCAN in the perfect crystal": "4 N at 1.88–1.89 Å, 2.0 μB", "binding_eV": {"r²SCAN": 0.96, "HSE06": 1.0}}, "0": {"r²SCAN at the core": "3 N at 1.83–2.00 Å, 3.0 μB", "r²SCAN in the perfect crystal": "4 N at 1.96–1.99 Å, 3.0 μB", "binding_eV": {"r²SCAN": 1.48, "HSE06": 1.43}}, "−1": {"r²SCAN at the core": "3 N at 1.95–2.06 Å, 4.0 μB", "r²SCAN in the perfect crystal": "4 N at 2.01–2.08 Å, 4.0 μB, and metastable, as freeing carriers to a band gains 0.34 eV"}}, "charge_levels": {"about": "Transitions between the charges that count, in eV above the perfect crystal's valence edge, so with no shallow, hydrogen-like ones. HSE06 has only the charges that r²SCAN makes stable, or nearly so, in or near its gap, at the core or in the crystal. The core's are given only within the window in which the clean core stays neutral, as judged by the clean array's bands and by opening or forming a bond to trap two carriers, with like trials of one.", "r²SCAN": {"crystal's_gap": 2.37, "in_the_perfect_crystal": {"+1/0": 1.82}, "at_the_core": {"+3/+2": 0.96, "+1/0": 1.3}}, "HSE06": {"crystal's_gap": 3.21, "in_the_perfect_crystal": {"+1/0": 2.01, "0/−1": 3.01}, "at_the_core": {"+3/+2": 1.09, "+2/+1": 1.48, "+1/0": 1.58, "0/−1": 2.62}}}, "by_place": {"about": "r²SCAN's binding at each unlike place that it relaxed, with the charge 0 there and in the perfect crystal.", "columns": ["x from the core's middle (Å)", "y", "the clean site's volume (% over the crystal's)", "nearest atoms", "binding (eV)"], "rows": [[0.3, 4.2, 8.5, "3 N at 1.83–2.00 Å", 1.48], [-0.4, 2.1, -5.2, "5 N at 1.98–2.23 Å", 1.36], [0.4, -3.8, 16.0, "4 N at 1.94–2.38 Å", 1.16], [1.9, 5.2, -7.8, "4 N at 1.85–2.02 Å", 1.05], [-2.0, -1.1, 1.9, "4 N at 1.75–1.93 Å, with 1 μB, for 3 in the crystal"], [-0.5, 0.0, "4 N at 1.88–2.00 Å", 0.78], [-2.0, -1.0, 1.9, "4 N at 1.76–1.93 Å, with 1 μB, for 3 in the crystal"], [-9.2, 9.7, 0.1, "4 N at 1.96–1.99 Å", 0.05, "between the dislocations"]]}, "structures_in_r²SCAN": {"about": "Of the main states. Atoms are given in Å from the guest, with z along the line, and at the core y normal to {1-100}. The crystal's nearest neighbours are 1.95 Å apart. A Löwdin charge depends on its basis, and suits only a comparison of the two places.", "clean_core": {"period_ang": 5.18, "in_5.18_ang_of_line": {"rings_of_3_4_5_or_7_atoms": {"4": 2}, "atoms_without_their_four_usual_neighbours": {"Ga bonded to 3 N": 2, "N bonded to 3 Ga": 2}}, "shortest_and_longest_bonds_ang": {"Ga–N": [1.84, 2.31]}, "least_and_greatest_bond_angle_deg": [81, 143]}, "at_the_core": {"ang_from_the_core's_middle": 4.2, "side": "the extra half-plane's (compressed)", "clean_site's_Voronoi_volume_percent_over_the_crystal's": 8.5, "clean_site's_neighbours": {"N": 3}, "electron's_potential_energy_at_the_clean_site_over_the_far_atoms'_eV": -0.65, "nearest_atoms": "3 N at 1.83–2.00 Å", "ang_off_its_site": 0.38, "host_atoms_that_moved_over_0.3_bonds": 0, "Lowdin_charge_e": 1.22, "moment_added_to_the_cell_muB": 3.0, "guest's_Hirshfeld_moment_muB": 2.68, "atoms": ["Cr 0.00 0.00 0.00", "N -0.18 0.13 1.82", "N -1.53 1.05 -0.35", "N 1.33 1.06 -1.05", "N 1.02 -2.29 0.62", "Ga 1.45 1.01 2.14", "Ga -0.89 -2.31 1.35", "Ga -1.44 1.03 -2.30", "Ga 1.03 -2.45 -1.32", "Ga -2.96 0.14 0.74", "Ga 2.96 0.10 -0.81", "N -2.55 -1.70 0.48", "N -0.89 -2.33 -1.89", "N 2.94 0.18 1.13", "Ga 1.51 2.82 -0.31", "Ga -1.55 2.87 0.21", "N -0.12 0.03 -3.35", "Ga -2.60 -1.61 -1.47", "Ga -1.51 1.09 2.85", "Ga 2.66 -1.68 1.44", "Ga 1.48 0.98 -2.98"]}, "in_the_perfect_crystal": {"nearest_atoms": "4 N at 1.88–1.89 Å", "ang_off_its_site": 0.02, "host_atoms_that_moved_over_0.3_bonds": 0, "Lowdin_charge_e": 1.35, "moment_added_to_the_cell_muB": 2.0, "guest's_Hirshfeld_moment_muB": 1.85, "charge_correction_eV": 0.06, "atoms": ["Cr 0.00 0.00 0.00", "N -1.54 -0.89 -0.60", "N 0.00 1.78 -0.60", "N 1.54 -0.89 -0.60", "N 0.00 0.00 1.89", "Ga 0.00 1.84 -2.59", "Ga -1.59 -0.92 -2.59", "Ga 1.59 -0.92 -2.59", "Ga -1.61 -0.93 2.60", "Ga 1.61 -0.93 2.60", "Ga 0.00 1.86 2.60", "Ga -1.62 2.76 0.03", "Ga 1.62 2.76 0.03", "Ga -3.20 0.02 0.03", "Ga 3.20 0.02 0.03", "Ga 1.59 -2.78 0.03", "Ga -1.59 -2.78 0.03", "N 0.00 0.00 -3.22"]}}, "run_times": ["r²SCAN relaxation of the host alone in the dipole's cell, with a search for lower electronic states, in our DFT code (672 atoms): 1,044 s on 32 vCPUs (AMD EPYC).", "a search of a defect's sites and shapes, with the learned potential PET-OMat, 2 runs (672 atoms): 125 to 327 s each on 16 vCPUs (AMD EPYC).", "r²SCAN relaxation of the defect in the dipole's cell, with a search for lower electronic states, in our DFT code, 26 runs (672 atoms): 70 to 253 s each on one H100.", "relaxations with a learned potential, and not DFT, 8 runs (672 atoms): 6 to 18 s each on one shared H100.", "r²SCAN relaxation of the host after the guest has left, in the dipole's cell, with a search for lower electronic states, in our DFT code, 8 runs (672 atoms): 38 to 85 s each on one H100.", "HSE06 single point of the defect in the dipole's cell, with a search for lower electronic states, in our DFT code, 5 runs (672 atoms): 115 to 200 s each on one H100.", "HSE06 single point of the host alone in the dipole's cell, with a search for lower electronic states, in our DFT code (672 atoms): 86 s on one H100.", "r²SCAN relaxation of carriers that the clean core traps, in the dipole's cell, with a search for lower electronic states, in our DFT code, 10 runs (672 atoms): 954 to 6,471 s each on 32 vCPUs (AMD EPYC, Intel Xeon).", "r²SCAN relaxation of the host after the guest has left, in the dipole's cell, with a search for lower electronic states, in our DFT code (672 atoms): 1,127 s on 32 vCPUs (AMD EPYC).", "HSE06 single point of carriers that the clean core traps, in the dipole's cell, with a search for lower electronic states, in our DFT code, which lacked memory, which ended unfinished: 1,293 s on 60 vCPUs (Intel Xeon).", "HSE06 single point of carriers that the clean core traps, in the dipole's cell, with a search for lower electronic states, in our DFT code (672 atoms): 4,823 s on 32 vCPUs (Intel Xeon).", "dielectric-dependent r²SCAN hybrid single point of the defect in the dipole's cell, with a search for lower electronic states, in our DFT code (672 atoms): 287 s on one H100.", "dielectric-dependent r²SCAN hybrid single point of the host alone in the dipole's cell, with a search for lower electronic states, in our DFT code (672 atoms): 103 s on one H200.", "r²SCAN relaxation of the host alone in the perfect supercell, with a search for lower electronic states, in our DFT code (672 atoms): 531 s on 32 vCPUs (AMD EPYC).", "r²SCAN relaxation of the defect in the perfect supercell, with a search for lower electronic states, in our DFT code, 3 runs (672 atoms): 69 to 133 s each on one H100.", "HSE06 single point of the defect in the perfect supercell, with a search for lower electronic states, in our DFT code, 3 runs (672 atoms): 97 to 475 s each on one H100.", "HSE06 single point of the host alone in the perfect supercell, with a search for lower electronic states, in our DFT code (672 atoms): 81 s on one H100.", "dielectric-dependent r²SCAN hybrid single point of the defect in the perfect supercell, with a search for lower electronic states, in our DFT code (672 atoms): 121 s on one H100.", "dielectric-dependent r²SCAN hybrid single point of the host alone in the perfect supercell, with a search for lower electronic states, in our DFT code (672 atoms): 99 s on one H200."]}